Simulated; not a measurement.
{"formula": "CsAmCl3", "space_group": "P4/mbm", "property": "refractive index and optical absorption", "method": {"name": "r²SCAN+rVV10 by independent particles, moved to HSE06's gap, without excitons, local fields, phonons or spin–orbit coupling", "program": "dft", "known_error": "In our test on PbTe, whose gap spin–orbit coupling nearly closes, this method falsely made it a solar cell of 28% efficiency."}, "notes": ["Spin–orbit coupling, which is left out, may change the gap and this spectrum.", "The onsets share the error of HSE06's gap. We have no test on such magnets, and in our tests on four magnetic dioxides of actinides HSE06 missed the measured gap by 0.3 eV on average.", "The remaining notes are on the crystal's structure and ground state.", "Nearly all the compounds of Am from which the hull is built are copies of like elements' compounds, so a missing competing phase is likelier than usual.", "In our tests against measurement, r²SCAN bound trivalent americium too weakly, by about 0.8 eV for each Am atom, and tetravalent by 0.4. So it can make americium divalent where it really isn't.", "r²SCAN puts the filled 5f levels of americium too high and the empty ones too low, so the real gap may be much wider than r²SCAN's, as it was by 1.5 to 2 eV in our tests of three dioxides.", "The ground state's two gaps alone don't show whether spin–orbit coupling has inverted the bands.", "With spin–orbit coupling a gap in r²SCAN+rVV10 is usually too narrow, unless the bands are inverted, so it needn't be nearer the real one than the gap without.", "r²SCAN+rVV10 can choose the wrong magnetic order, or give one to a crystal that really has none."], "caution": "Some of these results are doubtful; see the notes after them.", "structure": {"cell": {"a": 7.732, "c": 5.69}, "sites": [["Cs", "2c", 0, 0.5, 0.5], ["Am", "2a", 0, 0, 0], ["Cl", "2b", 0, 0, 0.5], ["Cl", "4g", 0.1873, 0.6873, 0]], "relaxed_in": "r²SCAN+rVV10", "starting_structure": "a calculated one, made by putting other elements into a structure from the Materials Project or the Crystallography Open Database, with its cell estimated from like compounds, by learned potentials and a fit to DFT's volumes"}, "values": {"refractive_index_at_long_wavelengths": 1.82, "electronic_permittivity": 3.31, "refractive_index_at_589_nm": 1.97, "refractive_index_at_589_nm_by_polarisation": {"across c": 1.95, "along c": 2.01}, "birefringence_at_long_wavelengths": 0.015, "birefringence_at_589_nm": 0.051, "abbe_number": null, "onset_of_direct_absorption_at_1_per_μm_eV": 2.28, "onset_above_band_gap_eV": 0.13, "onset_of_direct_absorption_at_10_per_μm_eV": 2.94, "direct_absorption_at_589_nm_per_μm": 0, "efficiency_of_an_ideal_solar_cell_0.5_μm_thick_by_direct_absorption_percent": 16.2}, "ground_state": {"method": "r²SCAN+rVV10", "program": "dft", "energy_above_hull_meV_per_atom": 24, "magnetic_order": "ferromagnetic"}, "notes_on_the_results": {"notes": ["Spin–orbit coupling takes much of r²SCAN+rVV10's gap, so this spectrum, which lacks it, may be far from the real one.", "Every transition is moved up by 1.21 eV, which makes the least direct gap 2.15 eV, as in HSE06. That is also its band gap.", "The transition across r²SCAN+rVV10's least direct gap, at Γ, is weak: its Kane energy 2|p|²/m is 0.18 eV, as a mean over polarisations (0.16 across c and 0.22 along c). That is summed over the 3 transitions within about 0.03 eV of the lowest. The first transition at that point whose mean Kane energy is 1 eV or more lies 2.53 eV higher.", "The polarisations' onsets lie close together: their spread, from where one reaches 1 per μm to where all do, is 0.04 eV.", "Up to 9 eV, the mean ε₂, smoothed by 0.1 eV, has peaks of 2.1 at 3.6 eV, 0.47 at 4.9 eV and 0.49 at 6.1 eV.", "The mean index rises by 0.1801 from 656 to 486 nm, for an Abbe number of 5.4, which doesn't count, since the crystal absorbs at or near those wavelengths.", "Sunlight (AM1.5G) offers 11.6 mA/cm² above the band gap of 2.15 eV, of which a film 500 nm thick on a mirror, with no reflection at its front, absorbs 9.5. With only the radiative loss of a perfect absorber with that gap, a film's efficiency would be 16.2%. That is as uncertain as the absorption near the edge.", "The shift exceeds the gap that it corrects, so the strength of the absorption near the edge is uncertain. Where that absorption is strong, the index is uncertain too, even at long wavelengths. In a magnet one shift for all transitions is crude, and those within an ion's own shell, which colour many such crystals, are missing. With Am, spin–orbit coupling could lower the edge by anything from almost nothing to about 1.2 eV, and no value from this spectrum is corrected for that. If p, d or f levels of Am form a band edge, spin–orbit coupling mixes them, which can brighten a weak or forbidden transition, though not one that parity forbids. r²SCAN+rVV10 misplaces the f levels of Am, so the transitions from or to them are unreliable."]}, "run_times": {"this_property": ["HSE06 single point with band energies (10 atoms, 36 k-points, bands at 6 k-points, spin-polarised): 4.0 min on 16 vCPUs (Intel Xeon).", "r²SCAN+rVV10 single point with independent-particle optics, 2 runs (10 atoms, 128 k-points, spin-polarised): 61 s (1 k-point for the optics, 41 empty bands) and 13 min (83 empty bands, k·p interpolation between the k-points) on 4 vCPUs (AMD EPYC).", "Together these used 2.0 vCPU-hours."]}}